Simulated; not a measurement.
{"formula": "Pt12CuSn3", "space_group": "P4/mmm", "property": "electric field gradients and quadrupole couplings", "method": {"name": "r²SCAN", "program": "dft", "known_error": "These runs use's own PAW data, which differ from the ground state's."}, "notes": ["The gradients are for atoms at rest. Vzz is the tensor's principal value of largest size. A site's number counts its element's sites in the structure's order.", "Spin–orbit coupling is left out, which can move the gradients at and beside Pt and Sn. In our tests it moved some heavy elements' by next to nothing, and Bi's in Bi₂Se₃ by over half."], "caution": "Some of these results are doubtful; see the notes after them.", "structure": {"cell": {"a": 3.984, "c": 15.965}, "sites": [["Pt", "1a", 0, 0, 0], ["Pt", "1b", 0, 0, 0.5], ["Pt", "2g", 0, 0, 0.247], ["Pt", "4i", 0, 0.5, 0.1169], ["Pt", "4i", 0, 0.5, 0.3726], ["Cu", "1c", 0.5, 0.5, 0], ["Sn", "1d", 0.5, 0.5, 0.5], ["Sn", "2h", 0.5, 0.5, 0.2403]], "relaxed_in": "r²SCAN", "starting_structure": "a calculated one from the Alexandria database"}, "values": {"sites": {"Pt1": {"Vzz_1e21_V_per_m2": -2.84, "asymmetry": 0.0, "Vzz_axis": "along c"}, "Pt2": {"Vzz_1e21_V_per_m2": -15.9, "asymmetry": 0.0, "Vzz_axis": "along c"}, "Pt3": {"Vzz_1e21_V_per_m2": -15.4, "asymmetry": 0.0, "Vzz_axis": "along c"}, "Pt4": {"Vzz_1e21_V_per_m2": -7.31, "asymmetry": 0.03, "Vzz_axis": "at right angles to c"}, "Pt5": {"Vzz_1e21_V_per_m2": -15.4, "asymmetry": 0.03, "Vzz_axis": "at right angles to c"}, "Cu": {"Vzz_1e21_V_per_m2": null}, "Sn1": {"Vzz_1e21_V_per_m2": 0.99, "asymmetry": 0.0}, "Sn2": {"Vzz_1e21_V_per_m2": 0.19, "asymmetry": 0.0}}}, "ground_state": {"method": "r²SCAN", "program": "dft", "energy_above_hull_meV_per_atom": 17, "magnetic_order": "none"}, "notes_on_the_results": {"notes": ["In 10²¹ V/m², Vzz comes out as −0.17 (asymmetry 0.00) at Cu. That isn't given as a value, since it changes much with the k-points.", "By Löwdin's projections in the DFT code, Pt2's d orbitals hold 9.07 electrons, and dxy + dx²−y² − (dxz + dyz)/2 − dz² is +0.02, with z along the axis of Vzz; Pt3's d orbitals hold 9.07 electrons, and dxy + dx²−y² − (dxz + dyz)/2 − dz² is +0.01, with z along the axis of Vzz; Pt5's d orbitals hold 9.05 electrons, and dxy + dx²−y² − (dxz + dyz)/2 − dz² is +0.03, with z along the axis of Vzz. These counts move charge from anions to cations, so they compare only between sites with like neighbours, and to about 0.03 electron. A positive imbalance makes Vzz more positive, but uneven p orbitals, which aren't counted, often outweigh it.", "The gradient at Pt1, Pt2, Pt3, Pt4 and Pt5 is what is left of large parts that cancel.", "At Sn1 and Sn2, a coarser mesh of k-points may change the gradient by up to a quarter, or by 0.04 × 10²¹ V/m² where it is small.", "We haven't compared a gradient at Pt1, Pt2, Pt3, Pt4 and Pt5 with measurement, so the known error doesn't cover it."]}, "run_times": {"this_property": ["r²SCAN single point with electric field gradients (16 atoms, 768 k-points): 65 s on 4 vCPUs (Intel Xeon).", "r²SCAN single point with electric field gradients on a coarser k-mesh as a check (16 atoms, 324 k-points): 21 s on 4 vCPUs (Intel Xeon).", "r²SCAN single point (16 atoms, 864 k-points): 65 s on 16 vCPUs (Intel Xeon).", "Together these used 23 vCPU-minutes."]}}